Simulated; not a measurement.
{"fragment": "SiClN(CH3)2", "formula": "SiC2H6NCl", "face": "C49-TiSi₂(021)", "about": "Part of a network of reactions for the thermal atomic layer deposition of TiSi2 on itself. The slab was cut from the crystal at rev-vdW-DF2's lattice (a = 3.537, b = 13.585, c = 3.572 Å), and is 8.6 Å thick, with its lowest 56% of atoms held and Si outermost. In rev-vdW-DF2 it had the lowest surface energy, by only 0.1%, of 34 endings of 9 low-index faces that aren't polar, each in its smallest cell, at chemical potentials midway between those of the film's equilibria with its two neighbouring solids. In rev-vdW-DF2's tests of this slab with Cl, CO and an adatom, a finer k-mesh than the energies' moved an energy of adsorption by up to 0.010 eV (0.7%), a wider cell (where the site was the same) by 0.01 eV (0.8%), and more held layers by 0.04 eV (3.3%), where the percentages are of those energies' mean size. By rev-vdW-DF2's static energies this ending would take up more Si even at the film's Si-poor limit, so a lone fragment here binds to a face that would probably be partly covered. The solid TiSi2 of a cycle's reactions is the usual form, against which this one's static energy is -0.015 eV an atom in rev-vdW-DF2. The film is taken to be this form of the crystal, though it may grow in another, or be amorphous.", "method": "Plane-wave PAW DFT. rev-vdW-DF2 made the structures and vibrations, from starts that learned potentials proposed, and r²SCAN+rVV10, optB88-vdW and RPBE are single points on those structures. optB88-vdW is close kin to rev-vdW-DF2, so their agreement shows little, and RPBE has no dispersion, so it binds large fragments too weakly. A star marks what is adsorbed. Each fragment is alone in its cell on a clean face, where a film that grows is crowded and rough. Energies are electronic, with no zero-point energy unless they say so. The slab is Ti30Si60, with its lowest 50 atoms held, in a cell of 1.36 nm² by 25 Å, with a dipole correction. Its k-mesh is 2×2 shifted for structures and 3×3 for energies, which are extrapolated from a Gaussian smearing of 0.2 eV. Each energy had a search for lower electronic states. rev-vdW-DF2's also tested for a magnet, and the other methods have spin only where it found one. Free molecules and solids were relaxed in rev-vdW-DF2 too, in cells and meshes of their own, and each method has one cutoff for them and the slab. Atoms count as bonded within 1.22 times the sum of their covalent radii plus 0.1 Å, and hollows of different stacking aren't told apart. Wavenumbers are with the slab held still, so by the reduced mass the stretch of a bond to one of its atoms is too low, by up to about half where that atom is much the lighter.", "search": "The learned potential PET-MAD relaxed 112 starts, which were made by docking it at random sites. It then tried 96 changes to the lowest. Another learned potential relaxed 144 more starts. DFT relaxed 5 of the proposed structures.", "known_errors": ["Against 9 binding energies of H, O and small molecules on Ru, Rh and Ir, derived from measurements, the mean absolute error was 0.33 eV (29% of the mean size) in rev-vdW-DF2, 0.49 (43%) in r²SCAN+rVV10, 0.33 (29%) in optB88-vdW and 0.29 (25%) in RPBE. In rev-vdW-DF2, all of them were too strong. RPBE's error is mostly that of NH₃ and two alkanes, which it binds too weakly or not at all. In rev-vdW-DF2, 7 differences between them of over 0.2 eV (0.61 on average) were 25% off, and 100% had the right sign. So rev-vdW-DF2 missed our pass mark (0.2 eV and 25%, with differences under 50% off and 85% right in sign). Trends between faces are barely tested. No measured case had a halogen, a precursor or a large ligand, or was on Mo or a compound.", "A random 75 early fragments were searched again, about three times as hard and from another seed. In rev-vdW-DF2 that found a state over 0.1 eV lower (3% of a mean formation energy) in 6 of them, by at most 0.8 eV. The larger ones among them had had about 50 to 65 starts on PET-MAD, where later ones have 112."], "first_starts_that_became_something_else_on_PET-MAD": {"SiN(CH3)2* + Cl*": 10, "N(CH3)2* + Cl* + Si*": 1}, "formation_energy_eV": {"reaction": "2 CH4(g) + NH3(g) + SiH4(g) + HCl(g) → SiClN(CH3)2* + 5 H2(g)", "rev-vdW-DF2": -0.49, "r²SCAN+rVV10": -0.33, "optB88-vdW": -0.47, "RPBE": 1.11, "range": "1.60 eV, 267% of their mean size (0.16 eV without RPBE)", "signs": "differ, but only by RPBE's"}, "in_rev-vdW-DF2": {"bonded": "N to 1 Si; Si to 2 Si and 1 Ti", "bonds_to_the_slab_Å": {"N5–Si(s)": [2.0], "Si10–Si(s)": [2.37, 2.71], "Si10–Ti(s)": [2.52]}, "own_bonds_Å": {"C1–N5": 1.48, "N5–C6": 1.49, "N5–Si10": 1.88, "Si10–Cl11": 2.1}, "bader_charge_e": -0.43, "bader_charges_e": {"C1": 0.28, "N5": -1.5, "C6": 0.28, "Si10": 1.07, "Cl11": -0.74}, "work_function_eV": {"clean": 4.95, "with_it": 4.39}, "d_band_centre_of_the_bonded_atoms_when_clean_eV": 1.01, "largest_move_of_a_slab_atom_Å": 0.09, "wavenumbers_cm-1": "60 81 94 132 161 182 194 222 235 264 319 364 453 508 532 873 1001 1072 1097 1141 1203 1382 1409 1420 1428 1440 1446 2924 2934 2997 3012 3015 3021", "poses_and_their_eV_above_it_on_the_structures_mesh": [["N to 1 Si; Si to 2 Si and 1 Ti", 0.0], ["N to 1 Si; Si to 2 Si and 1 Ti", 0.04], ["N to 1 Si; Si to 2 Si and 1 Ti", 0.05], ["N to 1 Si; Si to 4 Si and 2 Ti", 0.21], ["Si to 2 Si and 1 Ti", 0.33]], "structure_Å": "C1 0.00 0.00 2.56; H2 -0.11 -1.07 2.80; H3 0.87 0.14 1.90; H4 0.16 0.57 3.49; N5 -1.23 0.48 1.89; C6 -2.40 0.25 2.79; H7 -3.32 0.62 2.31; H8 -2.25 0.79 3.74; H9 -2.50 -0.83 2.97; Si10 -1.17 2.20 1.13; Cl11 -1.29 3.38 2.87; Si(s) -1.62 -0.25 0.08; Ti(s) -1.95 2.12 -1.26; Si(s) 0.74 2.35 -0.26"}, "run_times": ["a search for a fragment's poses with the learned potential PET-MAD (101 atoms): 756 s on 16 vCPUs (Intel Xeon).", "relaxations with a learned potential, and not DFT (101 atoms): 35 s on one shared H100.", "rev-vdW-DF2 relaxation of a slab, 6 runs (90 to 101 atoms): 52 to 252 s each on 16 vCPUs (AMD EPYC, Intel Xeon).", "rev-vdW-DF2 single point on a slab, with a search for lower electronic states, 3 runs (90 to 101 atoms): 31 to 346 s each on 16 vCPUs (AMD EPYC, Intel Xeon).", "r²SCAN+rVV10 single point on a slab, with a search for lower electronic states, 2 runs (90 to 101 atoms): 119 to 484 s each on 16 vCPUs (AMD EPYC, Intel Xeon).", "optB88-vdW single point on a slab, with a search for lower electronic states, 2 runs (90 to 101 atoms): 33 to 136 s each on 16 vCPUs (AMD EPYC, Intel Xeon).", "RPBE single point on a slab, with a search for lower electronic states, 2 runs (90 to 101 atoms): 44 to 63 s each on 16 vCPUs (AMD EPYC, Intel Xeon).", "rev-vdW-DF2 force constants of an adsorbate by finite differences in the DFT code, 2 runs (101 atoms): 656 to 729 s each on 16 vCPUs (AMD EPYC, Intel Xeon)."]}